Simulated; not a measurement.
{"formula": "Mg2FeAsO6", "space_group": "R3", "property": "spontaneous polarisation and its reversal", "method": {"name": "r²SCAN+U (U = 2.5 eV on Fe), by the Berry phase along a path from a relaxed non-polar structure, at 0 K", "program": "The DFT code, with our own scripts for that structure, the path, the branch and the barrier", "known_error": "In our tests on 22 ferroelectric phases, the polarisation at 0 K was typically 28% from the one measured at finite temperature and usually too high, by half or more in all five with barriers under 5 meV per atom. At worst it was 6.6 times the measured one in SrBi₂Ta₂O₉ and 3.5 times in Sn₂P₂S₆, or 1.9 and 2.3 times other published values, which we took up only after seeing those misses. No measurement tests the barrier or the field."}, "notes": ["The polarisation is the change from the reference, a non-polar structure halfway to the reversed crystal, on the one branch that the Berry phase follows over 10 points of a path from there to the crystal, which are interpolated and not relaxed. It is the charge that this route carries, and one that moves other atoms, or turns whole molecules, can give another size or the opposite sign.", "The reference was relaxed with its symmetry held, and is given with its own axes, origin and order of sites.", "The shifts of the crystal's sites run from the reference to the crystal, and are measured from the mean of the O atoms.", "The ideal field comes from the path's steepest slope of the energy against the polarisation, with the whole crystal turning over at once. Real crystals switch at far lower fields, by moving the walls between domains, if they don't break down first.", "Of four far references that were found, DFT was given only the two that a learned potential, PET-OMat, chose after relaxing each itself. No value here is the potential's.", "References were sought only in the cell of the crystal's magnetic order. An antipolar order that needs a larger cell wasn't tried, and could lie far lower, even below the crystal.", "The remaining notes are on the crystal's structure and ground state.", "In our tests on oxides, the gap in r²SCAN with a U missed measured ones by 0.5 eV on average, and was about as often too wide as too narrow.", "r²SCAN+U can choose the wrong magnetic order, or give one to a crystal that really has none."], "caution": "Some of these results are doubtful; see the notes after them.", "values": {"spontaneous_polarisation_μC_per_cm2": 80.7, "switching_barrier_upper_bound_meV_per_atom": 84.6, "polar_well_depth_upper_bound_meV_per_atom": 57.3, "ideal_switching_field_upper_bound_MV_per_cm": 54.2, "its_components_along_the_axes_μC_per_cm2": {"c": 80.7}, "quanta_between_branches_μC_per_cm2": {"c": 219}, "shifts_along_the_polarisation_Å": {"Mg1": 0.21, "Mg2": 1.3, "Fe": 0.3, "As": 0.16, "O1": 0.07, "O2": -0.07}, "reference_band_gap_eV": 2.42, "reference_energy_above_the_crystal_meV_per_atom": 57.3, "reference_structure": {"space_group": "R-3", "cell": {"a": 5.046, "c": 13.59}, "sites": [["Mg", "6c", 0, 0, 0.206], ["Fe", "3a", 0, 0, 0], ["As", "3b", 0, 0, 0.5], ["O", "18f", 0.0053, 0.3872, 0.2409]]}}, "structure": {"cell": {"a": 5.029, "c": 13.403}, "sites": [["Mg", "3a", 0, 0, 0], ["Mg", "3a", 0, 0, 0.493], ["Fe", "3a", 0, 0, 0.2126], ["As", "3a", 0, 0, 0.7026], ["O", "9b", 0.0042, 0.3775, 0.4366], ["O", "9b", 0.0551, 0.6867, 0.2775]], "relaxed_in": "r²SCAN+U (U = 2.5 eV on Fe)", "starting_structure": "a calculated one from the Alexandria database"}, "ground_state": {"method": "r²SCAN+U", "program": "dft", "energy_above_hull_meV_per_atom": 80, "magnetic_order": "antiferromagnetic"}, "notes_on_the_results": {"notes": ["The path has a hump, 52% of the way from the crystal to the reference. It may be far smaller or absent on a better path, and another route could be easier. Without the hump, the barrier would be the reference's own height.", "The path has a gap at every point that was calculated.", "The search went on to far references, which take a large shear, or a shift of over 1.2 Å for some atom or 0.56 Å as a root mean square, but any that DFT was given couldn't be relaxed, or changed too far as it relaxed."]}, "run_times": {"this_property": ["r²SCAN+U relaxation, 4 runs (20 atoms, 60 k-points, spin-polarised): from 20 s (2 steps) to 1.8 min (31 steps) on 16 vCPUs (Intel Xeon), summing to 3.9 min.", "r²SCAN+U single point, 3 runs (20 atoms, spin-polarised): from 11 s to 48 s (both of those: 200 k-points) on 16 vCPUs, summing to 87 s.", "r²SCAN+U single point with band energies, 2 runs (20 atoms, 200 k-points, spin-polarised): 48 s (bands at 14 k-points) and 61 s (bands at 133 k-points) on 16 vCPUs (Intel Xeon).", "r²SCAN+U single point with Berry-phase polarisation, 12 runs (20 atoms, 100 k-points, spin-polarised): 14 to 64 s each on 16 vCPUs, summing to 6.8 min.", "The learned potential PET-OMat, screening of polarisation-switching paths (20 atoms, 4 paths): 32 s on 4 vCPUs (Intel Xeon).", "Together these used 3.8 vCPU-hours."]}}